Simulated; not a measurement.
{"formula": "Sc2Ni3Cu", "space_group": "P6_3/mmc", "property": "plasma frequency and Fermi velocity", "method": {"name": "r²SCAN", "program": "The DFT code and BoltzTraP2 26.3.1", "known_error": "In our tests on 28 metals, its plasma frequencies missed the measured ones by 13% in the median and were mostly too high, most of all in the magnets Fe and FeSn, at 1.7 and 2.6 times the measured."}, "notes": ["BoltzTraP2 interpolated the bands from 4698 irreducible k-points. The sums over the Fermi surface are at 300 K, without spin–orbit coupling. The plasma frequency is Drude's, unscreened. All electrons are taken to have one mean free path λ, which isn't calculated. Correlations that make electrons heavier are left out."], "values": {"plasma_frequency_eV": 3.23, "rms_fermi_velocity_1e5_m_per_s": 3.26, "resistivity_times_mean_free_path_1e-16_ohm_m2": 16.4, "lowest_plasma_frequency_eV": 2.64, "highest_plasma_frequency_eV": 4.16, "resistivity_times_mean_free_path_along_best_axis_1e-16_ohm_m2": 10.1, "resistivity_times_mean_free_path_along_worst_axis_1e-16_ohm_m2": 23.7}, "structure": {"cell": {"a": 4.931, "c": 7.807}, "sites": [["Sc", "4f", "1/3", "2/3", 0.0611], ["Ni", "6h", 0.8315, 0.663, 0.25], ["Cu", "2a", 0, 0, 0]], "relaxed_in": "r²SCAN", "starting_structure": "a calculated one from the Alexandria database"}, "ground_state": {"method": "r²SCAN", "program": "dft", "energy_above_hull_meV_per_atom": 0, "magnetic_order": "none"}, "notes_on_the_results": {"notes": ["The plasma frequency is 2.64 eV in the ab plane and 4.16 along c, with a root mean square of 3.23. On their own k-mesh, these sums have 0.51 states per eV and atom at the Fermi level.", "The resistivity times λ is 23.7 × 10⁻¹⁶ Ω m² in the ab plane and 10.1 along c, with a harmonic mean of 16.4."]}, "run_times": {"this_property": ["r²SCAN single point with band energies (12 atoms, 320 k-points, bands at 56 k-points): 22 s on 4 vCPUs (AMD EPYC).", "r²SCAN single point with band energies, 17 runs (12 atoms, 320 k-points): from 10 s (bands at 105 k-points) to 28 s (bands at 783 k-points) on 16 vCPUs (AMD EPYC), summing to 6.2 min.", "BoltzTraP2, band interpolation and Boltzmann transport, 5 runs (12 atoms, 12 bands): from 3 s (56 irreducible k-points) to 25 s (1,729 irreducible k-points) on 4 vCPUs (Intel Xeon), summing to 42 s.", "BoltzTraP2, band interpolation and Boltzmann transport (12 atoms, 12 bands, 4,698 irreducible k-points): 2.2 min on 32 vCPUs (AMD EPYC).", "Together these used 2.9 vCPU-hours."]}}